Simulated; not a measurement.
{"what": "The passage of one Pb atom through monolayer 1H-WSe₂ with O in place of one Se of the upper face.", "series": ["Metals through monolayer 1H-WSe₂ with O in place of one Se of the upper face (the metal changes)", "Pb through openings in monolayer 1H-WSe₂ (the opening changes)", "Pb through sheets with O in place of one chalcogen of the upper face (the sheet changes)"], "method": "Plane-wave PAW DFT in our DFT code, with a smooth cutoff about 540 eV, Gaussian smearing of 0.01 eV, a dipole correction and a search for lower electronic states at each minimum and top. Structures, and every value that names no other method, are from r²SCAN+rVV10 on Γ alone, at its own lattice constant. The values of HSE06+rVV10, rev-vdW-DF2, RPBE are single points at those structures, and not their own minima or saddles. HSE06's rVV10 has our DFT code's own fitted damping. RPBE has no dispersion. VASP 6.6.1 repeated r²SCAN+rVV10's single points with its own PAW datasets, at 600 eV. Each value under energies includes the change that r²SCAN+rVV10 gave on a Γ-centred 3×3 k-mesh. The periodic cell is neutral, with one guest, and the sheet free-standing, with no substrate, metal film or field. Energies are static, with no zero-point or thermal terms, and with collinear spin and no spin–orbit coupling.", "search": "The learned potential PET-MAD-S 1.6 proposed the structures: it dropped the atom on up to ten spots of each face (or of one, where they're alike) and put it at 16 random places in the sheet, all within 2.5 Å of the defect's middle, and relaxed 11 ways through, of which 3 had their minima relaxed in DFT. The minima and tops given here were then relaxed in r²SCAN+rVV10, with every atom free and the cell fixed, the tops by a climbing elastic band. The atom was also dropped into the widest channel in r²SCAN+rVV10 itself. The path is the lowest over all those hops, which may be joined through copies by symmetry. Hops that looked far lower than the highest weren't climbed. No path was tried on which the atom stays behind in place of one of the sheet's, so a lower route may exist.", "lab_check": "The barriers are unchecked, as we found no measured one for a metal's passage through a known opening. Against related measurements, mostly on supported sheets or bulk crystals, r²SCAN+rVV10 missed two of our marks. Taking a top under the free atom's energy plus 0.3 eV as passable, it gave 4 of 5 reported outcomes (3 of them inferred with DFT's help), but not the only one that was blocked, Au at bilayer silica. For K on graphene it gave a binding 46% (0.46 eV) stronger, and a height just over 7% lower, than those on graphite, against marks of 25% and 7%. It met our marks on 6 bond lengths in graphene's holes (1.2% off on average; 4 are EXAFS fits of N-doped carbon powders) and on adatoms' sites and magnetism (5 of 6 right, but not Co's site).", "known_errors": "The search can miss a lower path or minimum. A second one, with other random starts and twice the effort, moved 5 of 58 random cases' barriers by over 0.1 eV: one down by 0.4 eV (53%), and four up by 8 to 14%. Another learned potential led DFT to a barrier over 0.1 eV lower in 2 of 27 (by 4 to 5%), and to such a deeper minimum in 1 of 28 (by 7% of its binding). Cells about twice as large moved 10 barriers by 0.05 eV on average (1.5% of their mean, but 45% of the smallest), and their binding energies by up to 7%, though the cases that depend most on the k-mesh weren't among them. In 4 cases VASP, on the same structures, differed by up to 0.02 eV in the barrier (at most 8%) and up to 0.13 eV in the binding energy (29% of that one).", "definitions": "A minimum counts if the guest has pulled none of the sheet's atoms from its place and lies within 3.3 Å of the defect's axis, or else only where no other was found. A landing is the lowest such one that an atom dropped from that side relaxed into, which can lie within the sheet, or at which the proposed paths stopped at over 2.2 Å from the middle on that side, if the way from there has the same top. A barrier is the path's top over that landing, so it leaves out the energy to get away again afterwards. The binding energy is the free atom's and the empty sheet's, less that of the deepest minimum that counts, which needn't lie on the path. A height is over the sheet's middle plane, as that lies about the atom. The solid metal is fcc Pb.", "empty_sheet": {"cell": "W27Se53O1", "unstrained_lattice_constant_A": 3.299, "faces_are_alike": false, "widest_straight_channel_radius_to_the_nuclei_A": 1.84, "cell_moment_muB": {"r²SCAN+rVV10": 0.0, "HSE06+rVV10": 0.0, "rev-vdW-DF2": 0.0, "RPBE": 0.0, "r²SCAN+rVV10 in VASP": 0.0}, "highest_filled_and_lowest_empty_level_from_the_upper_vacuum_eV": {"r²SCAN+rVV10": [-5.39, -3.72], "HSE06+rVV10": [-5.61, -3.57]}, "about": "This is the lowest form that was found from starts near the plain cut. One whose atoms have hopped to other sites could be lower.", "largest_move_as_the_opening_relaxed_A": 0.24}, "free_atom_moment_muB": {"r²SCAN+rVV10": 2.0, "HSE06+rVV10": 2.0, "rev-vdW-DF2": 2.0, "RPBE": 2.0, "r²SCAN+rVV10 in VASP": 2.0}, "outcome": "In r²SCAN+rVV10 the cell's moment is 2 μB at the upper landing and 0 at the top, so the barrier assumes that the spin changes freely on the way.", "energies": {"barrier_from_above_eV": {"r²SCAN+rVV10": 5.93, "HSE06+rVV10": 5.55, "rev-vdW-DF2": 5.77, "RPBE": 6.0, "r²SCAN+rVV10 in VASP": 5.96}, "barrier_from_below_eV": {"r²SCAN+rVV10": 5.7, "HSE06+rVV10": 5.32, "rev-vdW-DF2": 5.54, "RPBE": 6.05, "r²SCAN+rVV10 in VASP": 5.74}, "binding_energy_eV": {"r²SCAN+rVV10": 1.09, "HSE06+rVV10": 1.11, "rev-vdW-DF2": 1.11, "RPBE": 0.35, "r²SCAN+rVV10 in VASP": 1.08}, "top_over_the_free_atom_eV": {"r²SCAN+rVV10": 4.84, "HSE06+rVV10": 4.45, "rev-vdW-DF2": 4.66, "RPBE": 5.66, "r²SCAN+rVV10 in VASP": 4.88}, "deepest_minimum_over_the_solid_metal_eV": {"r²SCAN+rVV10": 2.01}, "top_over_the_solid_metal_eV": {"r²SCAN+rVV10": 7.94}, "deepest_minimum_over_an_adatom_on_the_perfect_sheet_eV": {"r²SCAN+rVV10": -0.16, "HSE06+rVV10": -0.16, "rev-vdW-DF2": -0.17, "RPBE": 0.08}, "top_over_an_adatom_on_the_perfect_sheet_eV": {"r²SCAN+rVV10": 5.77, "HSE06+rVV10": 5.4, "rev-vdW-DF2": 5.6, "RPBE": 6.08}}, "agreement": {"barrier_from_above": "The 4 functionals span 0.45 eV (8% of r²SCAN+rVV10's value), and agree on the sign.", "binding_energy": "The 4 functionals span 0.76 eV (70% of r²SCAN+rVV10's value), and agree on the sign.", "top_over_the_free_atom": "The 4 functionals span 1.21 eV (25% of r²SCAN+rVV10's value), and agree on the sign."}, "rates": {"about": "log₁₀ of the passages a second of an atom at the upper landing, by Arrhenius's law with an assumed, and not calculated, attempt frequency of 10¹³ per second. It leaves out getting away on the far side, and the atom's leaving by easier ways.", "at_100_C": {"r²SCAN+rVV10": -67.1, "HSE06+rVV10": -62.0, "rev-vdW-DF2": -64.9, "RPBE": -68.0, "spread_in_decades": 6.1}, "at_400_C": {"r²SCAN+rVV10": -31.4, "HSE06+rVV10": -28.6, "rev-vdW-DF2": -30.2, "RPBE": -31.9, "spread_in_decades": 3.4}}, "landing_from_above": {"height_A": 3.54, "nearest_neighbours_A": {"O": [2.43]}, "guest_hirshfeld_moment_muB": 1.22, "guest_bader_charge_e": 0.39, "largest_move_of_a_sheet_atom_A": 0.04, "cell_moment_muB": {"r²SCAN+rVV10": 2.0, "HSE06+rVV10": 2.0, "rev-vdW-DF2": 2.0, "RPBE": 2.0, "r²SCAN+rVV10 in VASP": 2.0}, "highest_filled_and_lowest_empty_level_from_the_upper_vacuum_eV": {"r²SCAN+rVV10": [-4.05, -3.61], "HSE06+rVV10": [-4.15, -3.48]}}, "landing_from_below": {"height_A": -4.51, "nearest_neighbours_A": {"Se": [2.78]}, "guest_hirshfeld_moment_muB": 1.51, "guest_bader_charge_e": 0.18, "largest_move_of_a_sheet_atom_A": 0.03, "cell_moment_muB": {"r²SCAN+rVV10": 2.0, "HSE06+rVV10": 2.0, "rev-vdW-DF2": 2.0, "RPBE": 2.0, "r²SCAN+rVV10 in VASP": 2.0}, "highest_filled_and_lowest_empty_level_from_the_upper_vacuum_eV": {"r²SCAN+rVV10": [-4.5, -3.72], "HSE06+rVV10": [-4.65, -3.58]}}, "top_of_the_path": {"height_A": -1.67, "nearest_neighbours_A": {"Se": [2.48, 2.83, 2.83], "W": [2.67]}, "guest_hirshfeld_moment_muB": 0.12, "guest_bader_charge_e": 0.59, "sheet_bonds_opened": ["O–W from 2.06 to 3.75 Å", "Se–W from 2.54 to 4.99 Å"], "sheet_bonds_made": ["Se–W from 4.29 to 2.83 Å", "Se–W from 4.23 to 2.62 Å"], "largest_move_of_a_sheet_atom_A": 1.62, "cell_moment_muB": {"r²SCAN+rVV10": 0.0, "HSE06+rVV10": 0.0, "rev-vdW-DF2": 0.0, "RPBE": 0.0, "r²SCAN+rVV10 in VASP": 0.0}, "highest_filled_and_lowest_empty_level_from_the_upper_vacuum_eV": {"r²SCAN+rVV10": [-4.82, -4.44], "HSE06+rVV10": [-5.01, -4.32]}, "energy_of_bending_the_sheet_alone_eV": 7.0}, "path": {"about": "From above to below, in r²SCAN+rVV10, without the finer mesh. Energies count from the landing from above, and the images' include the smearing's entropy.", "steps": [{"minimum_eV": 0.0, "height_A": 3.54, "nearest_neighbours_A": {"O": [2.43]}}, {"hop": "climbed", "top_eV": 5.36, "images_height_A": [3.54, 3.28, 2.73, 2.72, 2.59, 2.12, 1.09, 0.39, 0.08], "images_eV": [0.0, 0.53, 0.75, 1.84, 3.32, 4.0, 5.36, 5.08, 5.03], "images_cell_moment_muB": [2.0, 2.0, 0.0, 2.0, 0.0, 0.0, 0.0, 0.0, 0.0]}, {"minimum_eV": 5.03, "height_A": 0.08, "nearest_neighbours_A": {"O": [2.12], "W": [2.53, 2.72, 3.02, 3.24], "Se": [2.61]}}, {"hop": "climbed", "top_eV": 5.91, "images_height_A": [0.08, -0.65, -1.67, -2.76, -3.26, -3.31, -3.3, -4.3, -4.43], "images_eV": [5.03, 5.26, 5.91, 4.36, 3.07, 3.85, 2.66, 0.3, 0.17], "images_cell_moment_muB": [0.0, 0.0, 0.0, 0.0, 2.0, 0.0, 2.0, 2.0, 2.0], "its_dips_relaxed": [{"minimum_eV": 0.17, "height_A": -4.43, "nearest_neighbours_A": {"Se": [2.8]}}]}, {"minimum_eV": 0.17, "height_A": -4.43, "nearest_neighbours_A": {"Se": [2.8]}}, {"hop": "not climbed, as it looked far lower than the highest"}, {"minimum_eV": 0.22, "height_A": -4.51, "nearest_neighbours_A": {"Se": [2.78]}}], "crosses_this_far_from_the_axis_A": 1.1, "higher_paths_tops_eV": [6.22, 6.48]}, "structures": {"about": "Cartesian positions in Å, from r²SCAN+rVV10, of the guest and of 24 of the sheet's atoms about its way.", "cell": [[14.846, 8.572, 0.0], [-14.846, 8.572, 0.0], [0.0, 0.0, 17.0]], "empty": ["W 3.28 -1.89 -0.03", "W 1.55 0.89 -0.09", "Se 3.20 0.01 1.63", "Se 3.30 0.01 -1.69", "W 4.93 0.96 0.00", "W -1.55 0.89 -0.09", "O 0.00 0.00 0.94", "Se 0.00 0.00 -1.90", "Se -1.61 2.77 1.63", "Se -1.66 2.85 -1.69", "W 0.00 3.79 -0.03", "Se 1.61 2.77 1.63", "Se 1.66 2.85 -1.69", "W 3.29 3.79 0.00", "Se 4.93 2.85 1.68", "Se 4.95 2.86 -1.65", "W -3.28 -1.89 -0.03", "Se -1.59 -2.78 1.63", "Se -1.64 -2.86 -1.69", "W 0.00 -1.79 -0.09", "Se 1.59 -2.78 1.63", "Se 1.64 -2.86 -1.69", "Se -3.20 0.01 1.63", "Se -3.30 0.01 -1.69"], "landing_from_above": ["Pb 0.00 0.00 3.41", "W 3.27 -1.89 -0.02", "W 1.57 0.91 -0.09", "Se 3.20 0.01 1.64", "Se 3.30 0.01 -1.70", "W 4.92 0.95 0.00", "W -1.57 0.91 -0.09", "O 0.00 0.00 0.98", "Se 0.00 0.00 -1.87", "Se -1.61 2.77 1.64", "Se -1.66 2.85 -1.70", "W 0.00 3.78 -0.02", "Se 1.61 2.77 1.64", "Se 1.66 2.85 -1.70", "W 3.28 3.79 0.00", "Se 4.93 2.85 1.67", "Se 4.95 2.86 -1.65", "W -3.27 -1.89 -0.02", "Se -1.59 -2.78 1.64", "Se -1.64 -2.86 -1.70", "W 0.00 -1.81 -0.09", "Se 1.59 -2.78 1.64", "Se 1.64 -2.86 -1.70", "Se -3.20 0.01 1.64", "Se -3.30 0.01 -1.70"], "landing_from_below": ["Pb 0.00 0.02 -4.66", "W 3.27 -1.89 -0.02", "W 1.57 0.91 -0.08", "Se 3.21 0.01 1.64", "Se 3.29 0.02 -1.69", "W 4.93 0.95 0.01", "W -1.57 0.91 -0.08", "O 0.00 0.00 0.92", "Se 0.00 0.00 -1.88", "Se -1.61 2.77 1.64", "Se -1.66 2.84 -1.69", "W 0.00 3.78 -0.02", "Se 1.61 2.77 1.64", "Se 1.66 2.84 -1.69", "W 3.29 3.79 0.01", "Se 4.93 2.85 1.68", "Se 4.96 2.86 -1.65", "W -3.27 -1.89 -0.03", "Se -1.60 -2.78 1.64", "Se -1.63 -2.86 -1.69", "W 0.00 -1.81 -0.08", "Se 1.60 -2.78 1.64", "Se 1.63 -2.86 -1.69", "Se -3.21 0.01 1.64", "Se -3.29 0.02 -1.69"], "top_of_the_path": ["Pb 1.18 0.68 -1.99", "W 3.37 -2.00 -0.14", "W 2.94 1.70 -0.26", "Se 3.33 -0.06 1.47", "Se 3.86 -0.22 -1.88", "W 5.31 0.72 0.00", "W -1.78 0.77 -0.32", "O -0.24 -0.14 0.44", "Se -0.91 -0.53 -2.51", "Se -1.54 2.63 1.45", "Se -1.70 2.84 -1.80", "W -0.05 3.92 -0.14", "Se 1.61 2.92 1.47", "Se 1.73 3.45 -1.88", "W 3.28 4.23 0.00", "Se 4.80 2.77 1.59", "Se 4.88 2.82 -1.61", "W -3.41 -1.97 -0.07", "Se -1.66 -2.79 1.56", "Se -1.88 -3.12 -1.77", "W -0.22 -1.92 -0.32", "Se 1.50 -2.65 1.46", "Se 1.61 -2.89 -1.80", "Se -3.25 -0.04 1.56", "Se -3.64 -0.07 -1.77"]}, "run_times": ["relaxation with r²SCAN+rVV10 in our DFT code (3 atoms): 8 s on 8 vCPUs (AMD EPYC).", "starting structures, relaxed by the learned potential PET-MAD-S 1.6 (81 atoms): 41 s on 4 vCPUs (AMD EPYC).", "r²SCAN+rVV10 relaxations in our DFT code, with searches for lower electronic states, 15 runs (81 to 82 atoms): 166 to 1,891 s each on 16 vCPUs (AMD EPYC, AMD EPYC 9755, Intel Xeon).", "a search for resting places and paths, by the learned potential PET-MAD-S 1.6 (82 atoms): 1,371 s on 8 vCPUs (AMD EPYC).", "r²SCAN+rVV10 climbing elastic band in our DFT code, with a search for lower electronic states at its top, 5 runs (82 atoms): 3,441 to 7,178 s each on 16 vCPUs (AMD EPYC, AMD EPYC 9755, Intel Xeon).", "single points in our DFT code, with searches for lower electronic states, by r²SCAN+rVV10, rev-vdW-DF2, RPBE, 5 runs (1 to 82 atoms): 237 to 3,703 s each on 16 vCPUs (AMD EPYC, AMD EPYC 9755, Intel Xeon).", "HSE06+rVV10 single point in our DFT code, started from r²SCAN+rVV10's, with searches for lower electronic states, 4 runs (1 to 82 atoms): 38 to 121 s each on one H100.", "single points in our DFT code, with searches for lower electronic states, by r²SCAN+rVV10 (81 atoms): 417 s on 16 vCPUs (AMD EPYC 9755).", "HSE06+rVV10 single point in our DFT code, started from r²SCAN+rVV10's, with searches for lower electronic states (81 atoms): 51 s on one H200.", "r²SCAN+rVV10 relaxation of the solid metal in our DFT code (1 atoms): 9 s on 8 vCPUs (AMD EPYC)."]}